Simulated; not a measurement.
{"formula": "V2Cr13", "space_group": "P-1", "property": "altermagnetism and spin splitting", "method": {"name": "r²SCAN", "program": "dft", "known_error": "Its classing of a given order agreed with a second analysis for all 137 antiferromagnets in our tests, so it is as sure as the calculated order and structure."}, "notes": ["The remaining notes are on the crystal's structure and ground state.", "r²SCAN puts the magnetic metals Cr, Fe and Co too low in energy beside many of their compounds, so one that has been made can seem unstable, most of all where that element is among its competing phases.", "r²SCAN can give a metal moments that are too large, or that the real one lacks, and can choose the wrong order."], "values": {"is_altermagnet": false, "largest_spin_moment_within_a_sphere_μB": 2.46}, "structure": {"cell": {"a": 4.901, "b": 6.604, "c": 6.619, "alpha": 66.63, "beta": 82.38, "gamma": 82.14}, "sites": [["V", "2i", 0.1321, 0.8014, 0.4674], ["Cr", "1a", 0, 0, 0], ["Cr", "2i", 0.0656, 0.3991, 0.7337], ["Cr", "2i", 0.2026, 0.2008, 0.1985], ["Cr", "2i", 0.2658, 0.5992, 0.935], ["Cr", "2i", 0.3318, -0.0004, 0.667], ["Cr", "2i", 0.4016, 0.4, 0.3999], ["Cr", "2i", 0.4684, 0.8, 0.1329]], "relaxed_in": "r²SCAN", "starting_structure": "a calculated one from the Open Quantum Materials Database"}, "ground_state": {"method": "r²SCAN", "program": "dft", "energy_above_hull_meV_per_atom": 14, "magnetic_order": "antiferromagnetic"}, "notes_on_the_results": {"notes": ["In the calculated order, spins are opposed in all of the Cr5–V pairs at 2.55 Å and in all of the Cr3–Cr7 pairs at 2.55 Å. An element's sites are numbered as they come in the structure. The real crystal's pattern can be another.", "It isn't an altermagnet, since a translation takes one spin's atoms to the other's, which makes the two spins' bands the same at every k-point. None of the orders that were searched is one."]}}